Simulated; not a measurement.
{"formula": "AgGaTe2", "space_group": "I-42d", "property": "relaxed structure and ground state", "method": {"name": "vdW-DF2", "program": "VASP 6.6.1", "in_general": "The crystal is relaxed with density functional theory in VASP, a plane-wave PAW code, using vdW-DF2, a nonlocal van der Waals functional, with spin. DFT starts from a learned potential's guess (PET-MAD or PET-OMat) where that lies near the starting structure, and from the starting structure too where the guess goes far. A few collinear magnetic orders are tried wherever a moment survives, and the relaxation keeps the starting symmetry unless such an order lowers it. All this is at 0 K, for perfectly ordered crystals, without zero-point energy, spin–orbit coupling or a Hubbard U. VASP gives the energies, forces and stresses, and our own optimiser moves the atoms and the cell, with the stress corrected for the finite cutoff."}, "structure": {"cell": {"a": 6.645, "c": 12.701}, "sites": [["Ag", "4a", 0, 0, 0], ["Ga", "4b", 0, 0, 0.5], ["Te", "8d", 0.2681, 0.25, 0.125]], "relaxed_in": "vdW-DF2", "starting_structure": "a measured one from the Crystallography Open Database", "before_relaxation": {"space_group": "I-42d", "cell": {"a": 6.288, "c": 11.94}, "sites": [["Ag", "4a", 0, 0, 0], ["Ga", "4b", 0, 0, 0.5], ["Te", "8d", 0.26, 0.25, 0.125]]}}, "values": {"volume_Å3_per_atom": 35.05, "density_g_per_cm3": 5.13, "formation_energy_eV_per_atom": -0.294, "band_gap_eV": 0.0, "magnetic_order": "none"}, "measured": ["Measured at an unlisted temperature: a = 6.288 Å and c = 11.940 Å (Hahn et al., Zeitschrift für anorganische und allgemeine Chemie, 1953; COD 1509354). The relaxed volume is 18.8% larger. In the measured cell, the relaxed fractional coordinates put every atom within 0.06 Å of its measured place."], "notes_on_the_results": {"notes": ["Relaxed AgGaTe₂: space group I-42d, 8 atoms in the primitive cell, 35.05 Å³ per atom, 5.13 g/cm³", "Neighbours: Ag has 4 Te at 2.91 Å [AgTe₄ tetrahedron, angles 107 to 114°]. Ga has 4 Te at 2.77 Å [GaTe₄ tetrahedron]. Te has 2 Ga at 2.77 Å and 2 Ag at 2.91 Å.", "Formation energy: −0.294 eV per atom, from fcc Ag (space group Fm-3m), α-Ga (space group Cmce) and trigonal Te (space group P3_121).", "Magnetism: no moments survive from a start with parallel spins.", "Band gap (vdW-DF2): none, or under 0.05 eV, as the valence and conduction bands touch or nearly do. They are at most 0.01 eV apart, and the search goes no further. The density of states at the Fermi level, averaged over about 0.1 eV, is under 0.02 per eV per atom."]}, "run_times": {"this_calculation": ["VASP, vdW-DF2 single point, 2 runs (8 atoms): 41 s (16 k-points, spin-polarised, light settings) and 61 s (128 k-points) on 16 vCPUs.", "The learned potential PET-OMat, finite-difference Hessian to precondition DFT's relaxation, 3 runs (8 atoms): 7 to 10 s each on 4 vCPUs (Intel Xeon), summing to 24 s.", "VASP, vdW-DF2 relaxation, 3 runs (8 atoms): from 2.5 min (32 k-points, 3 steps) to 2.9 min (75 k-points, 4 steps) on 16 vCPUs, summing to 8.0 min.", "VASP, vdW-DF2 single point with band energies (8 atoms, 75 k-points, bands at 243 k-points): 4.5 min on 16 vCPUs (AMD EPYC).", "Together these used 3.8 vCPU-hours."]}}